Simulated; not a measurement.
{"material": "amorphous Ga₀.₇Al₀.₃O₀.₉₁N₀.₃₉ on InAlAs₂", "family": "amorphous insulators on silicon, germanium and other cubic channels", "design": {"channel": "InAlAs2", "host": "Ga", "guest": "Al", "share": 0.3, "nitrogen": 0.3}, "what": "one periodic stack of amorphous Ga₀.₇Al₀.₃O₀.₉₁N₀.₃₉ and InAlAs₂(001), with two interfaces", "formula": "Al47Ga54In24As40N33O78", "method": "A stack is periodic, with two abrupt interfaces on InAlAs₂(001), and has no native oxide, interlayer, hydrogen or fixed charge. Both of the channel's faces end in Al and In. The insulator has just enough extra anions to take the electrons of the faces' cut bonds. The channel is an unstrained, ordered cell of eight atoms, and not a random alloy. The insulator was melted and quenched between the faces by the learned potential PET-MAD, with every mass set to 25 u, under restraints that keep the channel whole, its back bonds free of anions, the anions apart and the film unpolarised. Then r²SCAN relaxed it for up to about eight steps at one k-point, with the channel's inner planes held, and lined up the two sides by the potentials at their atoms. The insulator's edges are medians over 6 cells of the glass alone, which PET-MAD quenched and r²SCAN relaxed. They are from PBE0 with 1/ε∞ of exact exchange, in one snapshot of PET-MAD's zero-point and 300 K vibrations. The channel's edges are HSE06's at r²SCAN's lattice, with the valence edge raised as spin–orbit coupling raises r²SCAN's. The code is our DFT code, but for the channel's lattice and spin–orbit shift and the glass's ε∞, which are VASP's.", "check_against_measurements": {"summary": "This method failed its check, against internal photoemission from one group on 12 channels and photoemission from seven groups on silicon. Between channels, a change in the insulator's conduction edge over the channel's valence edge was 0.68 eV off (root mean square), where 0.5 was allowed and predicting no change gives 0.70. A change of insulator was 0.69 eV off for electrons, against 0.64, and 0.87 for holes, against 0.92. Without silica, both were about twice as far off as predicting no change. Against internal photoemission, the conduction edges of insulators other than silica lay 0.5 eV too low on silicon, on average, and 0.5 eV too high on germanium. Barriers for holes were 0.7 eV too high on average, and Al₂O₃'s and HfO₂'s on silicon 0.9 to 2.3 eV too high. Nine of the alloy channels weren't compared, SiGe among them. The channel's gap, which the barrier for electrons subtracts, is unchecked, as are the density, the permittivity and the bonds.", "properties": {}}, "caveats": ["The potential feels no long-range field, and it sets where the ions near the interface end up, and so the interface's dipole. Melting eight pairs again in r²SCAN moved their mean barriers by up to 0.7 eV, and the standard errors leave that out.", "A stack has a gap if r²SCAN gives it over 0.3 eV at its one k-point. The others are averaged in, and the mean is unsound if they are the majority.", "By our own rule, a cell is partly crystallised if its cations' strongest Bragg peak is over half a perfect crystal's. Glassy ones have 0.15 to 0.4 of it, and some lie between.", "The hybrid's gaps of these glasses can miss those of real films by about 2 eV either way. Silica's is 9.9 eV against a measured 8.9 (Afanas'ev and Stesmans, 2000)."], "this_stack": {"electron_barrier_ev": -0.017, "hole_barrier_ev": 2.686, "r2scan_gap_at_one_k_point_ev": 1.221}, "mean_of_all_stacks": {"electron_barrier_ev": 0.018, "hole_barrier_ev": 2.652, "percent_with_a_gap": 100.0}, "partly_crystallised": false, "strongest_bragg_peak_of_the_cations": 0.241, "mean_atom_of_the_channel_faces": {"bonds_to_insulator_anions": 2.0, "bonds_to_insulator_cations": 0.312, "bonds_along_the_face": 0.0, "share_with_under_four_bonds": 0.062}, "largest_force_left_ev_angstrom": 0.118, "quench_ps": 13.8, "structure_from_learned_potential": {"lattice_angstrom": [[11.771, 0.0, 0.0], [0.0, 11.771, 0.0], [0.0, 0.0, 33.956]], "sites_fractional": [["Al", 0.9793, 0.9847, 0.4535], ["In", 0.235, 0.2884, 0.4272], ["Al", 0.0228, 0.5102, 0.4339], ["In", 0.2331, 0.7098, 0.4149], ["Al", 0.4885, 0.0356, 0.4423], ["In", 0.7326, 0.2241, 0.4398], ["Al", 0.4964, 0.4676, 0.4287], ["In", 0.7331, 0.7771, 0.4371], ["As", 0.0979, 0.3864, 0.3811], ["As", 0.3683, 0.1335, 0.3932], ["As", 0.0978, 0.8691, 0.3917], ["As", 0.4083, 0.6158, 0.3846], ["As", 0.6232, 0.3545, 0.3882], ["As", 0.8931, 0.1175, 0.3994], ["As", 0.5976, 0.8961, 0.393], ["As", 0.876, 0.6321, 0.3968], ["Al", 0.9918, 0.2418, 0.3469], ["In", 0.2419, 0.9929, 0.3494], ["Al", 0.9916, 0.7457, 0.3478], ["In", 0.2542, 0.5014, 0.3439], ["Al", 0.4946, 0.2435, 0.3469], ["In", 0.7529, 0.0027, 0.3497], ["Al", 0.5063, 0.7582, 0.3458], ["In", 0.7531, 0.5009, 0.3494], ["As", 0.1142, 0.125, 0.3033], ["As", 0.3858, 0.375, 0.3033], ["As", 0.1142, 0.625, 0.3033], ["As", 0.3858, 0.875, 0.3033], ["As", 0.6142, 0.125, 0.3033], ["As", 0.8858, 0.375, 0.3033], ["As", 0.6142, 0.625, 0.3033], ["As", 0.8858, 0.875, 0.3033], ["Al", 0.0, 0.0, 0.26], ["In", 0.25, 0.25, 0.26], ["Al", 0.0, 0.5, 0.26], ["In", 0.25, 0.75, 0.26], ["Al", 0.5, 0.0, 0.26], ["In", 0.75, 0.25, 0.26], ["Al", 0.5, 0.5, 0.26], ["In", 0.75, 0.75, 0.26], ["As", 0.1142, 0.375, 0.2167], ["As", 0.3858, 0.125, 0.2167], ["As", 0.1142, 0.875, 0.2167], ["As", 0.3858, 0.625, 0.2167], ["As", 0.6142, 0.375, 0.2167], ["As", 0.8858, 0.125, 0.2167], ["As", 0.6142, 0.875, 0.2167], ["As", 0.8858, 0.625, 0.2167], ["Al", 0.0, 0.25, 0.1733], ["In", 0.25, 0.0, 0.1733], ["Al", 0.0, 0.75, 0.1733], ["In", 0.25, 0.5, 0.1733], ["Al", 0.5, 0.25, 0.1733], ["In", 0.75, 0.0, 0.1733], ["Al", 0.5, 0.75, 0.1733], ["In", 0.75, 0.5, 0.1733], ["As", 0.1142, 0.125, 0.13], ["As", 0.3858, 0.375, 0.13], ["As", 0.1142, 0.625, 0.13], ["As", 0.3858, 0.875, 0.13], ["As", 0.6142, 0.125, 0.13], ["As", 0.8858, 0.375, 0.13], ["As", 0.6142, 0.625, 0.13], ["As", 0.8858, 0.875, 0.13], ["Al", 0.9982, 0.0065, 0.0874], ["In", 0.2517, 0.2527, 0.0849], ["Al", 0.0081, 0.4982, 0.0872], ["In", 0.2587, 0.7444, 0.0826], ["Al", 0.5017, 0.9989, 0.0832], ["In", 0.7541, 0.2418, 0.0852], ["Al", 0.5069, 0.4931, 0.0843], ["In", 0.7528, 0.7464, 0.0869], ["As", 0.1311, 0.393, 0.0412], ["As", 0.3924, 0.1356, 0.036], ["As", 0.1228, 0.8947, 0.0445], ["As", 0.3995, 0.6148, 0.0379], ["As", 0.6288, 0.3698, 0.0399], ["As", 0.9025, 0.1352, 0.0404], ["As", 0.6238, 0.8694, 0.0397], ["As", 0.9022, 0.6299, 0.0467], ["Al", 0.0114, 0.2976, 0.9925], ["In", 0.1989, 0.0719, 0.003], ["Al", 0.0158, 0.7607, 0.0042], ["In", 0.288, 0.4808, 0.9865], ["Al", 0.4992, 0.2766, 0.991], ["In", 0.7988, 0.967, 0.0047], ["Al", 0.5598, 0.7029, 0.9984], ["In", 0.7821, 0.4986, 0.0012], ["O", 0.6805, 0.6856, 0.8905], ["N", 0.0829, 0.808, 0.8984], ["O", 0.4197, 0.3741, 0.9638], ["Ga", 0.1265, 0.1856, 0.6656], ["N", 0.1482, 0.6846, 0.8236], ["N", 0.1138, 0.675, 0.9756], ["Al", 0.9621, 0.1377, 0.7241], ["O", 0.0482, 0.8633, 0.6726], ["O", 0.3628, 0.0658, 0.7412], ["O", 0.549, 0.4762, 0.904], ["Al", 0.1642, 0.8439, 0.8243], ["O", 0.8838, 0.7112, 0.8315], ["Ga", 0.4472, 0.7914, 0.484], ["N", 0.9332, 0.42, 0.9638], ["O", 0.3394, 0.5242, 0.5219], ["Al", 0.7395, 0.6608, 0.8424], ["O", 0.5902, 0.1212, 0.4662], ["N", 0.0603, 0.0298, 0.7513], ["O", 0.7088, 0.3683, 0.7231], ["O", 0.0053, 0.2538, 0.5299], ["O", 0.8098, 0.1397, 0.7438], ["Ga", 0.9312, 0.7849, 0.9226], ["O", 0.4441, 0.14, 0.6506], ["Ga", 0.7398, 0.6363, 0.6835], ["Ga", 0.7634, 0.9857, 0.752], ["O", 0.527, 0.4859, 0.7569], ["O", 0.2468, 0.2939, 0.6769], ["O", 0.0681, 0.2434, 0.7147], ["O", 0.3401, 0.2947, 0.598], ["Ga", 0.5803, 0.2137, 0.514], ["Ga", 0.877, 0.7271, 0.7454], ["O", 0.4013, 0.9467, 0.4724], ["Ga", 0.5842, 0.1534, 0.8486], ["Ga", 0.0388, 0.6938, 0.6827], ["Al", 0.4874, 0.3409, 0.912], ["Ga", 0.2983, 0.6224, 0.8485], ["O", 0.8195, 0.6348, 0.5826], ["O", 0.2216, 0.0486, 0.6658], ["N", 0.1893, 0.4783, 0.9349], ["Ga", 0.3159, 0.894, 0.5702], ["Ga", 0.2413, 0.8982, 0.4824], ["N", 0.0391, 0.727, 0.7407], ["O", 0.2905, 0.6321, 0.7502], ["Ga", 0.8886, 0.452, 0.9098], ["Al", 0.4704, 0.3565, 0.7335], ["O", 0.7106, 0.4093, 0.568], ["Ga", 0.6841, 0.5528, 0.5923], ["Ga", 0.4362, 0.7948, 0.6396], ["Al", 0.6928, 0.2402, 0.7576], ["O", 0.9139, 0.838, 0.9742], ["Al", 0.407, 0.6329, 0.5592], ["O", 0.6624, 0.7904, 0.8273], ["Ga", 0.3725, 0.0414, 0.6871], ["Ga", 0.2016, 0.7204, 0.9324], ["O", 0.9717, 0.419, 0.4686], ["Ga", 0.6984, 0.4866, 0.7645], ["Al", 0.6016, 0.0815, 0.9368], ["O", 0.7428, 0.2818, 0.6433], ["N", 0.8414, 0.3642, 0.8688], ["O", 0.1921, 0.3452, 0.4855], ["Ga", 0.2914, 0.4409, 0.5821], ["O", 0.5053, 0.9808, 0.9499], ["O", 0.3278, 0.3503, 0.7519], ["Ga", 0.6569, 0.3845, 0.6722], ["Ga", 0.2127, 0.6196, 0.5], ["O", 0.6673, 0.7824, 0.6841], ["N", 0.6673, 0.6109, 0.9768], ["Ga", 0.8713, 0.1683, 0.5284], ["O", 0.3742, 0.3967, 0.4426], ["Ga", 0.295, 0.1639, 0.863], ["Ga", 0.2144, 0.6739, 0.6152], ["O", 0.6392, 0.0131, 0.6244], ["O", 0.0626, 0.6391, 0.5177], ["N", 0.094, 0.1816, 0.9704], ["N", 0.604, 0.7573, 0.4888], ["N", 0.1229, 0.4558, 0.7626], ["Ga", 0.3471, 0.3787, 0.4963], ["O", 0.5541, 0.2227, 0.9446], ["O", 0.5064, 0.8636, 0.8827], ["Ga", 0.3859, 0.2898, 0.6513], ["O", 0.3116, 0.6842, 0.8968], ["Al", 0.1153, 0.8753, 0.7376], ["Ga", 0.672, 0.8551, 0.6359], ["Ga", 0.803, 0.4129, 0.5201], ["N", 0.8305, 0.8796, 0.6229], ["Ga", 0.0895, 0.7702, 0.5493], ["O", 0.7814, 0.5697, 0.506], ["O", 0.9231, 0.7782, 0.5398], ["O", 0.3448, 0.2864, 0.8928], ["Ga", 0.4764, 0.5464, 0.6544], ["Al", 0.5269, 0.7904, 0.804], ["Ga", 0.8138, 0.0405, 0.9056], ["N", 0.3704, 0.5584, 0.6074], ["O", 0.8678, 0.8787, 0.4607], ["O", 0.934, 0.1349, 0.8952], ["Al", 0.9819, 0.0416, 0.7998], ["O", 0.6276, 0.1209, 0.798], ["O", 0.0342, 0.9254, 0.83], ["O", 0.5438, 0.2235, 0.7413], ["Ga", 0.7084, 0.2652, 0.5909], ["N", 0.9345, 0.0876, 0.674], ["O", 0.2366, 0.8446, 0.7052], ["Al", 0.5186, 0.0848, 0.608], ["Ga", 0.7651, 0.0017, 0.5885], ["O", 0.1315, 0.0057, 0.4678], ["O", 0.4969, 0.7331, 0.9515], ["N", 0.2841, 0.8334, 0.621], ["O", 0.2121, 0.8946, 0.7791], ["N", 0.4856, 0.3895, 0.6776], ["Ga", 0.0818, 0.1696, 0.9176], ["O", 0.4282, 0.7917, 0.5419], ["O", 0.4291, 0.6773, 0.8178], ["O", 0.5783, 0.1876, 0.5742], ["Ga", 0.8993, 0.1866, 0.6327], ["Al", 0.5496, 0.8273, 0.7126], ["Ga", 0.223, 0.3972, 0.8901], ["Ga", 0.5944, 0.6017, 0.9288], ["Ga", 0.8846, 0.869, 0.8395], ["N", 0.9506, 0.6078, 0.9069], ["O", 0.1507, 0.578, 0.4477], ["Ga", 0.1785, 0.3611, 0.7223], ["O", 0.2744, 0.9031, 0.8549], ["N", 0.1831, 0.9045, 0.5369], ["O", 0.7433, 0.0545, 0.9542], ["O", 0.0903, 0.2897, 0.8807], ["Al", 0.0548, 0.389, 0.5114], ["O", 0.287, 0.8751, 0.9375], ["O", 0.5856, 0.3009, 0.8646], ["O", 0.05, 0.7301, 0.6008], ["O", 0.4629, 0.9138, 0.6798], ["N", 0.9439, 0.0342, 0.509], ["Al", 0.8991, 0.7377, 0.6105], ["Ga", 0.0329, 0.6701, 0.8632], ["N", 0.0441, 0.2461, 0.6245], ["N", 0.1715, 0.6248, 0.6662], ["Ga", 0.2427, 0.4081, 0.7954], ["N", 0.6523, 0.5391, 0.6479], ["N", 0.825, 0.1514, 0.5828], ["Al", 0.9079, 0.6153, 0.5358], ["N", 0.7472, 0.2626, 0.5034], ["N", 0.7105, 0.9323, 0.5421], ["Ga", 0.8464, 0.8993, 0.516], ["Al", 0.4397, 0.8592, 0.9333], ["Ga", 0.0977, 0.2618, 0.5756], ["Ga", 0.3477, 0.1795, 0.5561], ["N", 0.4245, 0.2517, 0.5152], ["N", 0.2771, 0.465, 0.8431], ["O", 0.9407, 0.4643, 0.5409], ["O", 0.7143, 0.3428, 0.7946], ["O", 0.5685, 0.4967, 0.4708], ["Al", 0.1959, 0.924, 0.8996], ["O", 0.8438, 0.9671, 0.7991], ["O", 0.8498, 0.8788, 0.7228], ["O", 0.2443, 0.6806, 0.5594], ["Al", 0.657, 0.8331, 0.8799], ["N", 0.5617, 0.7886, 0.6046], ["Ga", 0.2211, 0.0582, 0.7723], ["O", 0.53, 0.7429, 0.7551], ["Al", 0.7025, 0.388, 0.8444], ["O", 0.4728, 0.9297, 0.8036], ["O", 0.6117, 0.9589, 0.7386], ["N", 0.4394, 0.6845, 0.681], ["O", 0.1582, 0.4015, 0.5585], ["N", 0.2929, 0.7463, 0.4742], ["Al", 0.4181, 0.9456, 0.8507], ["O", 0.1931, 0.0743, 0.8958], ["O", 0.5647, 0.597, 0.5544], ["Ga", 0.2872, 0.6869, 0.6987], ["Al", 0.9499, 0.2532, 0.8586], ["Ga", 0.101, 0.0438, 0.5243], ["O", 0.192, 0.1464, 0.5525], ["O", 0.6605, 0.0671, 0.8862], ["Ga", 0.5119, 0.0648, 0.7648], ["Ga", 0.6262, 0.6025, 0.5025], ["O", 0.4035, 0.0355, 0.5762], ["O", 0.9653, 0.1785, 0.8154], ["N", 0.8158, 0.8828, 0.8903], ["Ga", 0.5982, 0.8216, 0.5508], ["O", 0.4371, 0.0903, 0.8602], ["N", 0.7724, 0.6118, 0.7379], ["Ga", 0.9033, 0.9343, 0.6703], ["Ga", 0.1315, 0.6147, 0.7708], ["O", 0.8909, 0.6776, 0.6612], ["Ga", 0.4391, 0.6136, 0.7661], ["Al", 0.191, 0.9007, 0.6593], ["O", 0.2466, 0.1601, 0.8119], ["Ga", 0.0521, 0.5421, 0.9525], ["O", 0.6974, 0.5331, 0.8228]]}, "structure_after_r2scan": {"lattice_angstrom": [[11.771, 0.0, 0.0], [0.0, 11.771, 0.0], [0.0, 0.0, 33.956]], "sites_fractional": [["Al", 0.975, 0.9872, 0.4542], ["In", 0.2316, 0.288, 0.4287], ["Al", 0.019, 0.5104, 0.4348], ["In", 0.2297, 0.7099, 0.4166], ["Al", 0.4855, 0.0374, 0.4431], ["In", 0.7285, 0.2263, 0.4403], ["Al", 0.4926, 0.4701, 0.4296], ["In", 0.7309, 0.7794, 0.4382], ["As", 0.0963, 0.3875, 0.3822], ["As", 0.3665, 0.1357, 0.394], ["As", 0.0962, 0.8694, 0.3926], ["As", 0.405, 0.6186, 0.3859], ["As", 0.6207, 0.3573, 0.3893], ["As", 0.8902, 0.12, 0.4003], ["As", 0.5949, 0.8968, 0.3939], ["As", 0.8735, 0.6344, 0.398], ["Al", 0.992, 0.2427, 0.3471], ["In", 0.2419, 0.9927, 0.3498], ["Al", 0.9911, 0.7458, 0.3479], ["In", 0.2539, 0.5008, 0.3444], ["Al", 0.4944, 0.2445, 0.3471], ["In", 0.7524, 0.003, 0.3502], ["Al", 0.5051, 0.7577, 0.3461], ["In", 0.753, 0.5014, 0.3496], ["As", 0.1142, 0.125, 0.3033], ["As", 0.3858, 0.375, 0.3033], ["As", 0.1142, 0.625, 0.3033], ["As", 0.3858, 0.875, 0.3033], ["As", 0.6142, 0.125, 0.3033], ["As", 0.8858, 0.375, 0.3033], ["As", 0.6142, 0.625, 0.3033], ["As", 0.8858, 0.875, 0.3033], ["Al", 0.0, 0.0, 0.26], ["In", 0.25, 0.25, 0.26], ["Al", 0.0, 0.5, 0.26], ["In", 0.25, 0.75, 0.26], ["Al", 0.5, 0.0, 0.26], ["In", 0.75, 0.25, 0.26], ["Al", 0.5, 0.5, 0.26], ["In", 0.75, 0.75, 0.26], ["As", 0.1142, 0.375, 0.2167], ["As", 0.3858, 0.125, 0.2167], ["As", 0.1142, 0.875, 0.2167], ["As", 0.3858, 0.625, 0.2167], ["As", 0.6142, 0.375, 0.2167], ["As", 0.8858, 0.125, 0.2167], ["As", 0.6142, 0.875, 0.2167], ["As", 0.8858, 0.625, 0.2167], ["Al", 0.0, 0.25, 0.1733], ["In", 0.25, 0.0, 0.1733], ["Al", 0.0, 0.75, 0.1733], ["In", 0.25, 0.5, 0.1733], ["Al", 0.5, 0.25, 0.1733], ["In", 0.75, 0.0, 0.1733], ["Al", 0.5, 0.75, 0.1733], ["In", 0.75, 0.5, 0.1733], ["As", 0.1142, 0.125, 0.13], ["As", 0.3858, 0.375, 0.13], ["As", 0.1142, 0.625, 0.13], ["As", 0.3858, 0.875, 0.13], ["As", 0.6142, 0.125, 0.13], ["As", 0.8858, 0.375, 0.13], ["As", 0.6142, 0.625, 0.13], ["As", 0.8858, 0.875, 0.13], ["Al", 0.9983, 0.0065, 0.087], ["In", 0.2518, 0.2516, 0.0853], ["Al", 0.0065, 0.4983, 0.0873], ["In", 0.2567, 0.7457, 0.0833], ["Al", 0.5006, 0.9995, 0.0836], ["In", 0.753, 0.2424, 0.0857], ["Al", 0.505, 0.4943, 0.084], ["In", 0.7501, 0.7491, 0.0872], ["As", 0.1277, 0.3899, 0.042], ["As", 0.3899, 0.1333, 0.0362], ["As", 0.121, 0.8931, 0.0441], ["As", 0.3946, 0.6163, 0.0382], ["As", 0.6256, 0.3682, 0.0402], ["As", 0.9003, 0.1369, 0.0405], ["As", 0.6199, 0.8697, 0.0396], ["As", 0.8984, 0.63, 0.0476], ["Al", 0.0065, 0.2971, 0.9926], ["In", 0.1957, 0.0709, 0.0034], ["Al", 0.0105, 0.7587, 0.0046], ["In", 0.2811, 0.48, 0.9879], ["Al", 0.4937, 0.2758, 0.9919], ["In", 0.7957, 0.9675, 0.0056], ["Al", 0.5549, 0.703, 0.9989], ["In", 0.7775, 0.4984, 0.0024], ["O", 0.6742, 0.6816, 0.8912], ["N", 0.074, 0.8072, 0.8999], ["O", 0.4128, 0.3725, 0.9654], ["Ga", 0.1209, 0.1871, 0.6664], ["N", 0.1418, 0.6829, 0.8242], ["N", 0.1096, 0.6712, 0.9772], ["Al", 0.9552, 0.1379, 0.7248], ["O", 0.0441, 0.8681, 0.6759], ["O", 0.3552, 0.0657, 0.742], ["O", 0.5404, 0.4743, 0.906], ["Al", 0.1568, 0.8421, 0.8238], ["O", 0.8758, 0.7083, 0.8327], ["Ga", 0.4419, 0.7945, 0.4849], ["N", 0.9265, 0.4195, 0.9651], ["O", 0.3338, 0.5265, 0.5239], ["Al", 0.7321, 0.657, 0.8428], ["O", 0.5861, 0.1238, 0.4676], ["N", 0.0519, 0.03, 0.7521], ["O", 0.701, 0.3671, 0.7234], ["O", 0.0003, 0.258, 0.5317], ["O", 0.8018, 0.1376, 0.7446], ["Ga", 0.9214, 0.7838, 0.9232], ["O", 0.438, 0.1433, 0.6512], ["Ga", 0.7342, 0.6378, 0.6835], ["Ga", 0.755, 0.9836, 0.7524], ["O", 0.5207, 0.4834, 0.7579], ["O", 0.2414, 0.294, 0.6779], ["O", 0.0622, 0.2435, 0.7159], ["O", 0.3348, 0.3003, 0.5985], ["Ga", 0.5758, 0.2184, 0.5144], ["Ga", 0.8713, 0.7262, 0.7446], ["O", 0.3971, 0.9497, 0.4736], ["Ga", 0.575, 0.1525, 0.8492], ["Ga", 0.0335, 0.695, 0.6824], ["Al", 0.4793, 0.3392, 0.9133], ["Ga", 0.2898, 0.6195, 0.8495], ["O", 0.8145, 0.6372, 0.5837], ["O", 0.216, 0.0504, 0.6674], ["N", 0.1804, 0.4695, 0.9371], ["Ga", 0.3106, 0.8986, 0.5706], ["Ga", 0.237, 0.9025, 0.4831], ["N", 0.0331, 0.7257, 0.741], ["O", 0.285, 0.6318, 0.7503], ["Ga", 0.8817, 0.4495, 0.9108], ["Al", 0.4645, 0.355, 0.7341], ["O", 0.7077, 0.4128, 0.5686], ["Ga", 0.6793, 0.5552, 0.5928], ["Ga", 0.4324, 0.7996, 0.6394], ["Al", 0.6846, 0.2381, 0.7577], ["O", 0.908, 0.8353, 0.9749], ["Al", 0.4022, 0.6371, 0.56], ["O", 0.6538, 0.786, 0.828], ["Ga", 0.3681, 0.0441, 0.6876], ["Ga", 0.1933, 0.7218, 0.9337], ["O", 0.9661, 0.4206, 0.4699], ["Ga", 0.6933, 0.484, 0.7649], ["Al", 0.595, 0.0812, 0.9376], ["O", 0.7375, 0.2852, 0.6436], ["N", 0.8327, 0.3617, 0.8701], ["O", 0.1877, 0.3485, 0.4873], ["Ga", 0.2874, 0.4465, 0.5817], ["O", 0.4983, 0.981, 0.9507], ["O", 0.3222, 0.3479, 0.753], ["Ga", 0.65, 0.3862, 0.6725], ["Ga", 0.2064, 0.624, 0.5014], ["O", 0.6618, 0.7837, 0.6847], ["N", 0.6625, 0.6113, 0.978], ["Ga", 0.8665, 0.1726, 0.529], ["O", 0.3694, 0.3995, 0.4433], ["Ga", 0.2873, 0.1626, 0.8636], ["Ga", 0.2111, 0.6771, 0.6159], ["O", 0.6338, 0.0166, 0.6256], ["O", 0.0553, 0.6456, 0.519], ["N", 0.0893, 0.1807, 0.9714], ["N", 0.5986, 0.7606, 0.4911], ["N", 0.1188, 0.4548, 0.7636], ["Ga", 0.3435, 0.3828, 0.4967], ["O", 0.5482, 0.2223, 0.9456], ["O", 0.4988, 0.8622, 0.8834], ["Ga", 0.3797, 0.2934, 0.6516], ["O", 0.3006, 0.6764, 0.8984], ["Al", 0.1069, 0.8758, 0.7368], ["Ga", 0.6679, 0.8586, 0.6367], ["Ga", 0.7994, 0.417, 0.5201], ["N", 0.8258, 0.8844, 0.6238], ["Ga", 0.0848, 0.7757, 0.5505], ["O", 0.7759, 0.5742, 0.5071], ["O", 0.9168, 0.7838, 0.5433], ["O", 0.3376, 0.2835, 0.894], ["Ga", 0.4718, 0.5505, 0.6547], ["Al", 0.5188, 0.7874, 0.8043], ["Ga", 0.8049, 0.0385, 0.906], ["N", 0.3648, 0.5638, 0.6085], ["O", 0.8662, 0.8788, 0.4626], ["O", 0.9255, 0.1331, 0.897], ["Al", 0.9731, 0.0386, 0.8004], ["O", 0.6176, 0.1189, 0.7987], ["O", 0.0259, 0.9218, 0.8303], ["O", 0.5367, 0.2212, 0.7412], ["Ga", 0.7039, 0.2688, 0.5909], ["N", 0.9271, 0.0903, 0.6747], ["O", 0.2329, 0.8464, 0.706], ["Al", 0.5137, 0.0882, 0.6086], ["Ga", 0.7594, 0.0065, 0.5893], ["O", 0.1271, 0.0099, 0.4687], ["O", 0.4919, 0.734, 0.9524], ["N", 0.2798, 0.8372, 0.6216], ["O", 0.2032, 0.8952, 0.779], ["N", 0.4789, 0.3926, 0.6784], ["Ga", 0.0743, 0.1678, 0.9186], ["O", 0.4217, 0.7948, 0.5434], ["O", 0.421, 0.6745, 0.8186], ["O", 0.5735, 0.1909, 0.575], ["Ga", 0.8921, 0.1907, 0.6338], ["Al", 0.5405, 0.8225, 0.7126], ["Ga", 0.2146, 0.3937, 0.8918], ["Ga", 0.5887, 0.5994, 0.9301], ["Ga", 0.8758, 0.8661, 0.8401], ["N", 0.945, 0.6061, 0.908], ["O", 0.146, 0.5792, 0.4499], ["Ga", 0.1732, 0.359, 0.7235], ["O", 0.2659, 0.9001, 0.8552], ["N", 0.1774, 0.9094, 0.5378], ["O", 0.7363, 0.0519, 0.9551], ["O", 0.0809, 0.2883, 0.8818], ["Al", 0.0503, 0.392, 0.5125], ["O", 0.2802, 0.8735, 0.9374], ["O", 0.5767, 0.2999, 0.8652], ["O", 0.0465, 0.7386, 0.6026], ["O", 0.4578, 0.9164, 0.6805], ["N", 0.9393, 0.0383, 0.5098], ["Al", 0.894, 0.7438, 0.6098], ["Ga", 0.0264, 0.6701, 0.8642], ["N", 0.0381, 0.2485, 0.6258], ["N", 0.1683, 0.6289, 0.6667], ["Ga", 0.2373, 0.4047, 0.7967], ["N", 0.646, 0.5406, 0.6484], ["N", 0.8203, 0.1553, 0.5836], ["Al", 0.9028, 0.6191, 0.5367], ["N", 0.7428, 0.267, 0.5042], ["N", 0.706, 0.936, 0.5432], ["Ga", 0.8422, 0.904, 0.5172], ["Al", 0.4332, 0.8593, 0.9341], ["Ga", 0.093, 0.2661, 0.5769], ["Ga", 0.343, 0.1838, 0.5569], ["N", 0.4205, 0.2568, 0.5165], ["N", 0.2676, 0.4619, 0.8448], ["O", 0.9361, 0.4686, 0.5418], ["O", 0.7067, 0.3392, 0.7949], ["O", 0.5617, 0.4964, 0.473], ["Al", 0.1871, 0.9228, 0.8998], ["O", 0.835, 0.9637, 0.7996], ["O", 0.8439, 0.8789, 0.7233], ["O", 0.2373, 0.6834, 0.5602], ["Al", 0.649, 0.8281, 0.8805], ["N", 0.5589, 0.7918, 0.605], ["Ga", 0.2124, 0.0584, 0.7725], ["O", 0.523, 0.7395, 0.7557], ["Al", 0.6949, 0.3848, 0.8447], ["O", 0.4642, 0.9263, 0.8042], ["O", 0.6037, 0.9545, 0.7398], ["N", 0.4367, 0.6901, 0.6816], ["O", 0.1511, 0.4071, 0.5604], ["N", 0.2871, 0.75, 0.4758], ["Al", 0.4097, 0.9433, 0.8511], ["O", 0.1854, 0.0729, 0.8962], ["O", 0.5586, 0.5984, 0.5556], ["Ga", 0.2839, 0.6902, 0.6992], ["Al", 0.9408, 0.2504, 0.8599], ["Ga", 0.0966, 0.0492, 0.5245], ["O", 0.1876, 0.1507, 0.5538], ["O", 0.653, 0.0691, 0.8871], ["Ga", 0.5043, 0.0605, 0.7654], ["Ga", 0.62, 0.6046, 0.5035], ["O", 0.3982, 0.0396, 0.5771], ["O", 0.9549, 0.1738, 0.8171], ["N", 0.8062, 0.8803, 0.8909], ["Ga", 0.594, 0.8242, 0.5509], ["O", 0.4286, 0.0879, 0.8606], ["N", 0.7666, 0.6105, 0.7378], ["Ga", 0.8976, 0.9368, 0.6712], ["Ga", 0.1266, 0.6139, 0.7711], ["O", 0.8855, 0.6818, 0.6613], ["Ga", 0.4323, 0.6102, 0.7671], ["Al", 0.1868, 0.9025, 0.6602], ["O", 0.2376, 0.1594, 0.8125], ["Ga", 0.046, 0.5402, 0.9531], ["O", 0.6906, 0.5297, 0.823]]}, "definitions": "The barrier for holes is the channel's valence edge less the insulator's, and that for electrons is the insulator's conduction edge less the channel's. By our own rule, the glass's valence edge passes over one filled level for every 20 anions, which in oxides usually puts it 0.2 to 0.7 eV under the highest, and with nitrogen can put it further. Its conduction edge passes over up to as many empty levels that are spread over fewer than ten atoms.", "run_times": ["r²SCAN and HSE06 on the channel's crystal in our DFT code (8 atoms): 322 s on 16 vCPUs (Intel Xeon).", "melt, quench and vibrations of the glass with PET-MAD, 6 runs (129 atoms): 3,050 to 4,004 s each on 4 vCPUs (AMD EPYC).", "r²SCAN relaxation of the glass in our DFT code, 6 runs (129 atoms): 147 to 541 s each on 16 vCPUs (AMD EPYC, Intel Xeon).", "levels of the glass in our DFT code, once with HSE06 and twice with dielectric-dependent PBE0, 6 runs (129 atoms): 323 to 1,130 s each on 16 vCPUs (AMD EPYC, Intel Xeon).", "melt and quench of the insulator on the channel with PET-MAD, 10 runs (276 atoms): 1,274 to 2,020 s each on 16 vCPUs (AMD EPYC).", "r²SCAN relaxation of the stack in our DFT code, 10 runs (276 atoms): 225 to 588 s each on 16 vCPUs (AMD EPYC, Intel Xeon)."]}